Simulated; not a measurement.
{"material": "amorphous Si₆₇Ta₂₆Sc₇ oxide", "family": "silicate, aluminate and oxynitride glasses", "design": {"Al": 0, "Mg": 0, "Sr": 0, "La": 0, "Y": 0, "Sc": 7, "Ta": 26, "Ti": 0, "nitrogen": 0}, "nominal_atomic_percent": {"Si": 21.65, "Ta": 8.4, "Sc": 2.26, "O": 67.69}, "method": "A learned potential (a NEP fitted to r²SCAN) cooled 16 melts of about 400 atoms from 3858 K at 7 K/ps in LAMMPS. Anions were kept from pairing in the melts, and any percentage of N in the name is of the anions. The densities and neighbours are the potential's, at 300 K, over the 16 that stayed amorphous. The mean coordination counts the anions around a cation, which lie within 2.75 Å of Sc, 2.1 Å of Si and 2.6 Å of Ta. The neighbours are counted in the same way. The rest are means over small cells, which the potential quenched faster. r²SCAN in the DFT code relaxed the atoms without spin, in a cell whose volume the potential had set, and HSE06 was run on the result. A gap lies between a cell's highest filled and lowest empty levels at Γ, so tail and defect states count. The formation energy is from the elements' crystals and O₂ and N₂ molecules, with no correction. The quench is many orders of magnitude faster than any real melt's, and the glass has no hydrogen or pores, so a deposited film may be denser or lighter. This composition may crystallise or unmix when it is really melted.", "check_against_measurements": {"summary": "This method's density was compared with 56 measurements on bulk silicate, aluminate and oxynitride glasses, of which 23 were new after the potential's last refit. It was 4% low on average and 11% low at worst, in the only glass with Ta, and a change between two glasses was off by 3.7% (root mean square). Only one glass had Ti, and every one with nitrogen also had Mg, Sr, Sc, Y or La. The number density is the same quantity over the known mean mass, so it has the same errors. No deposited film was compared, and nor was any gap, formation energy or coordination number.", "properties": {"density": {"bar": "met", "least_change_taken_as_resolved": "8%"}, "number density": {"bar": "met", "least_change_taken_as_resolved": "8%"}}}, "density_g_per_cm3": {"mean": 3.521, "standard_error": 0.016}, "atoms_per_nm3": {"mean": 64.045, "standard_error": 0.279}, "mean_coordination": {"mean": 4.381, "standard_error": 0.008}, "formation_energy_ev_per_atom": {"mean": -2.95, "standard_error": 0.015}, "r2scan_gap_ev": {"mean": 3.931, "standard_error": 0.158}, "hse06_gap_ev": {"mean": 5.073, "standard_error": 0.155}, "each_glass_density_g_per_cm3": [3.461, 3.6, 3.523, 3.629, 3.466, 3.535, 3.509, 3.556, 3.571, 3.563, 3.388, 3.487, 3.581, 3.448, 3.565, 3.462], "neighbours": {"Sc": {"O": {"number": 5.172, "distance_angstrom": 2.127}}, "Si": {"O": {"number": 4.001, "distance_angstrom": 1.625}}, "Ta": {"O": {"number": 5.149, "distance_angstrom": 1.951}}}, "small_cells": {"asked": 6, "relaxed": 6, "with_hse06": 6, "whose_relaxation_ended_early": 0, "with_crystalline_order": 0}, "run_times": ["a learned potential's quench at 7 K/ps in LAMMPS, 4 melts to a run, 4 runs (396 to 402 atoms): 3,793 to 4,425 s each on 4 vCPUs (AMD EPYC).", "a learned potential's quench of 6 small cells in LAMMPS (77 atoms): 227 s on 4 vCPUs (AMD EPYC).", "r²SCAN relaxation, 6 runs (77 to 83 atoms): 67 to 107 s each on 16 vCPUs (AMD EPYC).", "r²SCAN single point, 6 runs (77 to 83 atoms): 5 to 15 s each on 16 vCPUs (AMD EPYC, Intel Xeon).", "HSE06 single point, 6 runs (77 to 83 atoms): 19 to 43 s each on 16 vCPUs (AMD EPYC, Intel Xeon)."]}